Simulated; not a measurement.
{"step": "RuCl4* + H* → RuCl3* + HCl*", "face": "Ru(0001)", "about": "Part of a network of reactions for the thermal atomic layer deposition of Ru on itself. The slab was cut from the crystal at rev-vdW-DF2's lattice (a = 2.711, c = 4.276 Å), and is 6.4 Å thick, with its lowest 50% of atoms held. In rev-vdW-DF2's tests of this slab with Cl, CO and an adatom, a finer k-mesh than the energies' moved an energy of adsorption by up to 0.01 eV (0.5%), a wider cell (where the site was the same) by 0.01 eV (0.6%), and more held layers by 0.07 eV (3.3%), where the percentages are of those energies' mean size.", "method": "Plane-wave PAW DFT in our DFT code. rev-vdW-DF2 made the structures and vibrations, from starts that learned potentials proposed, and r²SCAN+rVV10, optB88-vdW and RPBE are single points on those structures. optB88-vdW is close kin to rev-vdW-DF2, so their agreement shows little, and RPBE has no dispersion, so it binds large fragments too weakly. A star marks what is adsorbed. Each fragment is alone in its cell on a clean face, where a film that grows is crowded and rough. Energies are electronic, with no zero-point energy unless they say so. The slab is Ru64, with its lowest 32 atoms held, in a cell of 1.02 nm² by 22.5 Å, with a dipole correction. Its k-mesh is 2×2 shifted for structures and 3×3 shifted for energies, which are extrapolated from a Gaussian smearing of 0.2 eV. Each energy had a search for lower electronic states. rev-vdW-DF2's also tested for a magnet, and the other methods have spin only where it found one. Wavenumbers are with the slab held still, so by the reduced mass the stretch of a bond to one of its atoms is too low, by up to about half where that atom is much the lighter. Reactants and products are each at their lowest found, and apart, from runs that aren't among those timed here. For a metal complex that any cycle doses, a whole silane, H2, O2, O3 and N2O, that is only among the forms in which it lands from the gas. Atoms count as bonded within 1.22 times the sum of their covalent radii plus 0.1 Å, and hollows of different stacking aren't told apart.", "search": "The learned potential PET-MAD began 36 scans and 80 guesses with the bonds half made, and refined the lowest. Another learned potential climbed from 32 copies of the lowest tops. DFT tried 1 of the lowest paths, and a lower one may exist. Moves between sites and conformers are taken to be faster than the step. One calculator jumped between all these structures, which is the likely cause of any warning on its trajectory's energy.", "known_errors": ["Against 15 barriers of small molecules on Ru, Rh, Ir and NiAl, derived from measurements (three are those of functionals that match molecular beams, one of them RPBE), the mean absolute error was 0.41 eV (46% of the mean size) in rev-vdW-DF2, 0.50 (55%) in r²SCAN+rVV10, 0.35 (39%) in optB88-vdW and 0.16 (18%) in RPBE. On average rev-vdW-DF2 put the 7 from the gas 0.56 eV (77%) too low, the 5 splittings on the surface 0.29 eV (31%) too low and the 3 recombinations 0.28 eV (22%) too high. In rev-vdW-DF2, 29 differences between them of over 0.2 eV (0.87 on average) were 58% off, and 86% had the right sign. So rev-vdW-DF2 missed our pass mark (0.2 eV and 25%, with differences under 50% off and 85% right in sign). RPBE met it. Trends between faces are barely tested. No measured case had a halogen, a precursor or a large ligand, or was on Mo or a silicide.", "In all 26 whole reactions that were checked against tabulated enthalpies (of metal halides, carbonyls and RuO₄), all four methods put the way from the gaseous precursor to the film too far uphill, by a mean 1.6 to 1.9 eV a molecule (47% to 57% of the mean size). Their spread doesn't show this error, and how it's shared among the steps is unknown.", "A random 162 steps were searched again on PET-MAD alone, about three times as hard and from another seed. In rev-vdW-DF2 its top was over 0.1 eV lower (about 14% of a typical barrier) in 24, and that much higher in 11. Only 10 of the lower ones were converged saddles that lead to the products, and those were at most 0.5 eV lower.", "As a test of the program alone, VASP made r²SCAN+rVV10 single points on the same structures for 1099 steps of smaller fragments without spin. Its barriers differed from our DFT code's by a mean 0.004 eV (0.6% of their mean size), and by at most 0.03."], "outcome": "On the lowest proposed path DFT couldn't converge this step's saddle, so the barrier is only an estimate, which may be too high or too low. The top is no stationary point: DFT relaxed it with its reacting coordinates held where PET-MAD's path was highest, and with springs on any other bond within the adsorbate that was about to part. ", "reaction_energy_eV": {"rev-vdW-DF2": 1.93, "r²SCAN+rVV10": 2.22, "optB88-vdW": 1.88, "RPBE": 1.67, "range": "0.55 eV, 29% of their mean size (0.34 eV without RPBE)", "signs": "agree"}, "in_rev-vdW-DF2": {"apart": {"RuCl4*": "Ru to 3 Ru; Cl to 1 Ru (×2); Cl to 2 Ru (×2)", "H*": "H to 3 Ru", "RuCl3*": "Ru to 3 Ru; Cl to 1 Ru (×2); Cl to 2 Ru", "HCl*": "Cl to 1 Ru"}, "at_the_top": {"bonds_to_the_slab_Å": {"Ru1–Ru(s)": [2.36, 2.5, 3.02, 3.03], "Cl2–Ru(s)": [2.45], "Cl3–Ru(s)": [2.51, 2.56, 2.72], "Cl4–Ru(s)": [2.43, 2.71], "Cl5–Ru(s)": [2.6]}, "own_bonds_Å": {"Ru1–Cl2": 2.35, "Ru1–Cl3": 2.71, "Ru1–Cl4": 2.39, "Cl5–H6": 1.28}, "bader_charge_e": -1.01, "bader_charges_e": {"Ru1": 0.34, "Cl2": -0.46, "Cl3": -0.46, "Cl4": -0.45, "Cl5": -0.27, "H6": 0.29}, "work_function_eV": {"clean": 5.3, "with_it": 4.89}, "d_band_centre_of_the_bonded_atoms_when_clean_eV": -1.46, "largest_move_of_a_slab_atom_Å": 0.14, "wavenumbers_cm-1": "405i 312i 28 53 57 68 87 102 121 131 147 176 178 194 203 244 285 2691"}}, "notes": ["In rev-vdW-DF2, r²SCAN+rVV10, optB88-vdW, RPBE the top lies below the reactants or the products, so the barrier is only the rise to the higher of those."], "run_times": ["a search for a fragment's poses with the learned potential PET-MAD (69 atoms): 851 s on 16 vCPUs (AMD EPYC).", "a search for a step's saddles with the learned potential PET-MAD (70 atoms): 2,995 s on 16 vCPUs (AMD EPYC).", "rev-vdW-DF2 search for a saddle and its ends in our DFT code, with the learned potential PET-MAD choosing the steps (70 atoms): 758 s on 16 vCPUs (AMD EPYC).", "rev-vdW-DF2 relaxation of a slab in our DFT code (64 atoms): 29 s on 16 vCPUs (AMD EPYC).", "rev-vdW-DF2 single point on a slab in our DFT code, with a search for lower electronic states, 3 runs (64 to 70 atoms): 16 to 462 s each on 16 vCPUs (AMD EPYC).", "r²SCAN+rVV10 single point on a slab in our DFT code, with a search for lower electronic states, 2 runs (64 to 70 atoms): 130 to 215 s each on 16 vCPUs (AMD EPYC).", "optB88-vdW single point on a slab in our DFT code, with a search for lower electronic states, 2 runs (64 to 70 atoms): 32 to 55 s each on 16 vCPUs (AMD EPYC).", "RPBE single point on a slab in our DFT code, with a search for lower electronic states, 2 runs (64 to 70 atoms): 24 to 54 s each on 16 vCPUs (AMD EPYC).", "searches for saddles and their ends with a learned potential, and not DFT (70 atoms): 39 s on one shared H100.", "rev-vdW-DF2 force constants of an adsorbate by finite differences in our DFT code (70 atoms): 727 s on 16 vCPUs (AMD EPYC)."]}